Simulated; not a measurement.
{"formula": "CsNiNbO2F4", "space_group": "C2", "property": "Bader charges", "method": {"name": "r²SCAN+U (U = 2.4 eV on Ni), with Bader's analysis of the density", "program": "our DFT code", "known_error": "In our tests on over 100 crystals, our DFT code's and VASP's mean charges of an element differed by 0.01 e in the median, and by about 0.3 e at most, in perchlorates, where our DFT code's match a calculation with all the electrons."}, "notes": ["Sites are numbered by element in the order of the structure's list, and are given only where an element's atoms differ by 0.05 e or more.", "A Bader charge is not an oxidation state: in a salt it's usually smaller, and in an alloy it also counts how the atoms share the space.", "Our own script averages the atoms' charges, and gives any maximum of the density on a bond between two like atoms of a non-metal or metalloid to those atoms.", "The remaining notes are on the crystal's structure and ground state.", "In our tests on five chlorides and bromides, the gap in r²SCAN with a U was up to 1.5 eV too narrow. We have tested no fluoride, whose gap may be several eV too narrow.", "r²SCAN+U can choose the wrong magnetic order, or give one to a crystal that really has none."], "structure": {"cell": {"a": 10.402, "b": 10.599, "c": 7.389, "beta": 134.72}, "sites": [["Cs", "2a", 0, 0, 0], ["Cs", "2b", 0, 0.2597, 0.5], ["Ni", "4c", 0.0007, 0.6202, 0.7519], ["Nb", "4c", 0.2427, 0.3778, 0.2602], ["O", "2a", 0, 0.3072, 0], ["O", "2b", 0, 0.9089, 0.5], ["O", "4c", 0.1894, 0.4966, 0.3683], ["F", "2a", 0, 0.6928, 0], ["F", "2b", 0, 0.5535, 0.5], ["F", "4c", 0.2014, 0.4887, 1.0034], ["F", "4c", 0.202, 0.7403, 0.8903], ["F", "4c", 0.2048, 0.7433, 0.5062]], "relaxed_in": "r²SCAN+U (U = 2.4 eV on Ni)", "starting_structure": "a calculated one from the Materials Project"}, "values": {"mean_charges_e": {"Cs": 0.94, "Ni": 1.5, "Nb": 2.93, "O": -1.14, "F": -0.77}, "charges_of_unlike_sites_e": {"O1": -1.21, "O2": -1.19, "O3": -1.09}, "mean_basin_volumes_Å3": {"Cs": 38.1, "Ni": 8.8, "Nb": 9.0, "O": 15.6, "F": 14.4}}, "ground_state": {"method": "r²SCAN+U", "program": "our DFT code", "energy_above_hull_meV_per_atom": 2, "magnetic_order": "antiferromagnetic"}, "run_times": {"this_property": ["Our DFT code, r²SCAN+U single point with Bader charges (36 atoms, 64 k-points, spin-polarised): 2.1 min on 16 vCPUs (Intel Xeon)."]}}